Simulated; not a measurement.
{"formula": "K2InBiO", "space_group": "P2_1/m", "property": "band gap", "method": {"name": "HSE06, without phonons or spin–orbit coupling, but for the values that name the coupling", "program": "dft", "known_error": "In our tests on 56 compounds of Tl, Pb or Bi, HSE06 without spin–orbit coupling missed the measured gap by 0.5 eV on average, and was usually too wide."}, "notes": ["The change that spin–orbit coupling makes to the gap is from HSE06 made self-consistent with it.", "The gap with the coupling is the one to compare with measurement.", "In our tests on 16 gaps under 4 eV, HSE06 with the coupling was 0.2 eV narrower than measured on average, and it can be 1 eV narrower in an ionic crystal.", "The remaining notes are on the crystal's structure and ground state.", "The ground state's two gaps alone don't show whether spin–orbit coupling has inverted the bands."], "caution": "Some of these results are doubtful; see the notes after them.", "values": {"band_gap_eV": 0.77, "gap_type": "direct", "valence_top_at": "Γ", "conduction_bottom_at": "Γ", "least_direct_gap_eV": 0.77, "band_gap_with_spin_orbit_eV": 0.46, "least_direct_gap_with_spin_orbit_eV": 0.46}, "structure": {"cell": {"a": 8.345, "b": 4.497, "c": 8.584, "beta": 113.28}, "sites": [["K", "2e", 0.0905, 0.25, 0.3904], ["K", "2e", 0.6423, 0.25, 0.2389], ["In", "2e", 0.1247, 0.25, 0.9319], ["Bi", "2e", 0.7278, 0.25, 0.8385], ["O", "2e", 0.1432, 0.25, 0.7019]], "relaxed_in": "r²SCAN+rVV10", "starting_structure": "a calculated one from the Alexandria database"}, "ground_state": {"method": "r²SCAN+rVV10", "program": "dft", "energy_above_hull_meV_per_atom": 70, "band_gap_eV": 0.54, "band_gap_with_spin_orbit_eV": 0.29, "magnetic_order": "none"}, "notes_on_the_results": {"notes": ["In so narrow a gap the coupling may have inverted the bands, which this calculation doesn't check."]}, "run_times": {"this_property": ["HSE06 single point with band energies, 3 runs (10 atoms): from 12 s (12 k-points, bands at 3 k-points) to 37 s (54 k-points, bands at 4 k-points) on 16 vCPUs, summing to 61 s.", "HSE06+SOC single point (10 atoms, 45 k-points): 2.2 min on 16 vCPUs (Intel Xeon).", "HSE06+SOC single point with band energies (10 atoms, 45 k-points, bands at 7 k-points): 2.2 min on 32 vCPUs (Intel Xeon).", "Together these used 2.0 vCPU-hours."]}}